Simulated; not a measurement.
{"formula": "MgGa9Al2", "space_group": "P6/mmm", "property": "plasma frequency and Fermi velocity", "method": {"name": "r²SCAN", "program": "The DFT code and BoltzTraP2 26.3.1", "known_error": "In our tests on 28 metals, its plasma frequencies missed the measured ones by 13% in the median and were mostly too high, most of all in the magnets Fe and FeSn, at 1.7 and 2.6 times the measured."}, "notes": ["BoltzTraP2 interpolated the bands from 1408 irreducible k-points. The sums over the Fermi surface are at 300 K, without spin–orbit coupling. The plasma frequency is Drude's, unscreened. All electrons are taken to have one mean free path λ, which isn't calculated. Correlations that make electrons heavier are left out."], "caution": "The crystal's structure or ground state is in some doubt; see the notes after the results.", "values": {"plasma_frequency_eV": 9.06, "rms_fermi_velocity_1e5_m_per_s": 12.0, "resistivity_times_mean_free_path_1e-16_ohm_m2": 7.68, "lowest_plasma_frequency_eV": 8.2, "highest_plasma_frequency_eV": 9.46, "resistivity_times_mean_free_path_along_best_axis_1e-16_ohm_m2": 7.27, "resistivity_times_mean_free_path_along_worst_axis_1e-16_ohm_m2": 8.65}, "structure": {"cell": {"a": 9.165, "c": 2.944}, "sites": [["Mg", "1a", 0, 0, 0], ["Ga", "3f", 0.5, 0, 0], ["Ga", "6m", 0.1746, 0.3492, 0.5], ["Al", "2c", "1/3", "2/3", 0]], "relaxed_in": "r²SCAN", "starting_structure": "a calculated one from the Alexandria database"}, "ground_state": {"method": "r²SCAN", "program": "dft", "energy_above_hull_meV_per_atom": 144, "magnetic_order": "none"}, "notes_on_the_results": {"notes": ["The plasma frequency is 9.46 eV in the ab plane and 8.20 along c, with a root mean square of 9.06. On their own k-mesh, these sums have 0.39 states per eV and atom at the Fermi level.", "The resistivity times λ is 7.27 × 10⁻¹⁶ Ω m² in the ab plane and 8.65 along c, with a harmonic mean of 7.68.", "The remaining notes are on the crystal's structure and ground state.", "Another structure of this formula, one from Alexandria in space group P4/mmm, lies 28 meV per atom below the crystal."]}, "run_times": {"this_property": ["r²SCAN single point with band energies (12 atoms, 325 k-points, bands at 45 k-points): 26 s on 4 vCPUs (Intel Xeon).", "r²SCAN single point with band energies, 8 runs (12 atoms, 325 k-points): from 10 s (bands at 320 k-points) to 57 s (bands at 1,408 k-points) on 16 vCPUs, summing to 2.6 min.", "BoltzTraP2, band interpolation and Boltzmann transport, 5 runs (12 atoms, 9 bands): from 19 s (45 irreducible k-points) to 44 s (1,408 irreducible k-points) on 4 vCPUs (AMD EPYC), summing to 2.2 min.", "Together these used 52 vCPU-minutes."]}}